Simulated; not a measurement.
{"formula": "RbAlSiO4", "space_group": "Pna2_1", "property": "point defect", "of": {"defect": "Al on Si's site"}, "method": {"name": "HSE06 supercell at one k-point, with the atoms held where r²SCAN left them after a search in PBEsol, and corrected for its size", "program": "VASP 6.6.1, with our DFT code for the band gap and the permittivities, and pydefect 0.10.1 for the correction", "known_error": "This sort of defect wasn't checked systematically, but donors' levels deeper than 0.1 eV were 0.3 eV from measured ones on average, and anion vacancies' 0.5 eV; it binds localised holes less deeply than our study in r²SCAN, by up to 2 eV in the widest gaps."}, "notes": ["Charges from +1 to −1 were calculated, in a supercell of 56 atoms whose images lie 10.2 Å apart. There, at one mean-value k-point, away from Γ, VASP relaxed eight defect structures with PBEsol, and then, with r²SCAN, the best at each charge that the defect held. A relaxation stops, often at its first step in the second functional, once it is predicted to gain under 4 meV more in the first or 8 meV in the second, and that gain is counted. One that runs out of steps may have up to 50 meV left. The size correction (after Kumagai and Oba) uses a static permittivity of 6.5 to 7.7 by axis.", "Only the nearest neighbours are listed, so longer bonds may be left out.", "The remaining notes are on the crystal's structure and ground state.", "The gap in r²SCAN is typically 20 to 30% too narrow, by our tests."], "caution": "Some of these results are doubtful; see the notes after them.", "values": {"host_band_gap_eV": 6.25, "stable_charges": [0, -1], "further_charges_may_be_stable": true, "transition_levels": [{"charges": "0/-1", "above_valence_band_eV": 1.36, "below_conduction_band_eV": 4.89}]}, "structure": {"cell": {"a": 8.756, "b": 9.209, "c": 5.324}, "sites": [["Rb", "4a", 0.0011, 0.2065, 0], ["Al", "4a", 0.1875, 0.5832, 0.0196], ["Si", "4a", 0.1934, 0.416, 0.52], ["O", "4a", 0.0097, 0.415, 0.5184], ["O", "4a", 0.2423, 0.9595, 0.743], ["O", "4a", 0.2429, 0.0337, 0.2237], ["O", "4a", 0.2476, 0.7564, 0.1024]], "relaxed_in": "r²SCAN", "starting_structure": "a calculated one from the Materials Project"}, "ground_state": {"method": "r²SCAN", "program": "our DFT code", "energy_above_hull_meV_per_atom": 0, "magnetic_order": "none"}, "notes_on_the_results": {"notes": ["VASP then ran HSE06 on two of the defect's structures and on the perfect cell, with the atoms held. Those are the states that were stable in r²SCAN or might become so, and the hybrid hasn't tested any other charge. The valence-band top is the perfect cell's highest level, moved by r²SCAN's step from its k-point to the true top, and the gap of 6.3 eV is HSE06's by our DFT code.", "As the Fermi level rises through the gap, the defect's charge goes from 0 to −1. (0/−1) lies 1.36 eV above the valence-band top and 4.89 eV below the conduction-band bottom. No positive state was found to be stable in the gap (but no starting structure put a second hole into the first one's distortion).", "Counting from the valence-band top, the study from r²SCAN's energies, in the same gap, has (0/−1) at 2.38 eV. That study's energy at a charge of 0 isn't plain r²SCAN's, whose self-interaction tends to spread a carrier. The trapped hole's energy is taken from its orbital, as calculated in the same structure without that carrier.", "At a charge of −1, it has 4 O at 1.74 Å, where Si had 4 O at 1.62 Å. At a charge of 0, with one unpaired electron and 73% of the atoms' spin on one O, it has 4 O at 1.71 to 1.82 Å, where Si had 4 O at 1.62 Å.", "With self-interaction taken out, the study in r²SCAN traps a hole 2.38 eV from the valence-band top, at a charge of 0. Methods can differ by half an eV or more on such a carrier, even on one structure.", "At a charge of +1 at least one starting structure didn't settle, or rearranged the whole cell, and is left out.", "HSE06 often makes so wide a gap too narrow, by a few tenths of an eV or, in the widest, by over 2 eV, so levels may lie further from one edge or both than is given, and one just inside the true gap may be missed."]}, "run_times": {"this_property": ["Our DFT code, r²SCAN single point (28 atoms, 24 k-points): 16 s on 4 vCPUs (AMD EPYC).", "Our DFT code, HSE06 single point with band energies (28 atoms, 18 k-points, bands at 1 k-point): 2.0 min on 16 vCPUs (AMD EPYC).", "Our DFT code, r²SCAN single point with band energies (28 atoms, 54 k-points, bands at 4 k-points): 26 s on 4 vCPUs (AMD EPYC).", "Our DFT code, r²SCAN DFPT Γ-point phonons, permittivity and Born charges with their ground state (28 atoms, 24 k-points, further k-points of its own for the field's response): 70 s on 16 vCPUs (AMD EPYC).", "pydefect, finite-size charge corrections, 18 runs: 2 to 4 s each on 4 vCPUs, summing to 40 s.", "Its runs, timed or not, include those on the perfect crystal, and the semilocal search for the defect's structures."]}}